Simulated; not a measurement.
{"formula": "LuAuAl", "space_group": "P-62m", "property": "plasma frequency and Fermi velocity", "method": {"name": "r²SCAN", "program": "The DFT code and BoltzTraP2 26.3.1", "known_error": "In our tests on 28 metals, its plasma frequencies missed the measured ones by 13% in the median and were mostly too high, most of all in the magnets Fe and FeSn, at 1.7 and 2.6 times the measured."}, "notes": ["BoltzTraP2 interpolated the bands from 629 irreducible k-points. The sums over the Fermi surface are at 300 K, without spin–orbit coupling. The plasma frequency is Drude's, unscreened. All electrons are taken to have one mean free path λ, which isn't calculated. Correlations that make electrons heavier are left out."], "structure": {"cell": {"a": 7.129, "c": 4.048}, "sites": [["Lu", "3f", 0.4144, 0, 0], ["Au", "1a", 0, 0, 0], ["Au", "2d", "1/3", "2/3", 0.5], ["Al", "3g", 0.7577, 0, 0.5]], "relaxed_in": "r²SCAN", "starting_structure": "a calculated one from the Materials Project"}, "values": {"plasma_frequency_eV": 4.02, "rms_fermi_velocity_1e5_m_per_s": 4.99, "resistivity_times_mean_free_path_1e-16_ohm_m2": 16.5, "lowest_plasma_frequency_eV": 3.43, "highest_plasma_frequency_eV": 4.99, "resistivity_times_mean_free_path_along_best_axis_1e-16_ohm_m2": 10.8, "resistivity_times_mean_free_path_along_worst_axis_1e-16_ohm_m2": 22.4}, "ground_state": {"method": "r²SCAN", "program": "dft", "energy_above_hull_meV_per_atom": 0, "magnetic_order": "none"}, "notes_on_the_results": {"notes": ["The plasma frequency is 3.43 eV in the ab plane and 4.99 along c, with a root mean square of 4.02. On their own k-mesh, these sums have 0.49 states per eV and atom at the Fermi level.", "The resistivity times λ is 22.4 × 10⁻¹⁶ Ω m² in the ab plane and 10.8 along c, with a harmonic mean of 16.5."]}, "run_times": {"this_property": ["r²SCAN single point with band energies, 2 runs (9 atoms, 360 k-points): 26 s (bands at 56 k-points) and 35 s (bands at 108 k-points) on 4 vCPUs (AMD EPYC).", "r²SCAN single point with band energies, 5 runs (9 atoms, 360 k-points): from 18 s (bands at 252 k-points) to 32 s (bands at 629 k-points) on 16 vCPUs (AMD EPYC), summing to 1.9 min.", "BoltzTraP2, band interpolation and Boltzmann transport, 4 runs (9 atoms, 6 bands): from 8 s (108 irreducible k-points) to 16 s (252 irreducible k-points) on 4 vCPUs (AMD EPYC), summing to 47 s.", "Together these used 38 vCPU-minutes."]}}